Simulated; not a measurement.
{"formula": "Sr3Cu2Sc2O5S2", "space_group": "I4/mmm", "property": "the gap in a hybrid whose share of exact exchange follows the crystal's screening", "method": {"name": "a dielectric-dependent hybrid, starting from the crystal as relaxed in r²SCAN", "program": "dft", "run_in": "DD-r²SCANH with spin–orbit coupling", "in_general": "DD-r²SCANH is r²SCAN with a share 1/ε∞ of exact exchange at every range. Elements beyond Ni bring spin–orbit coupling, except beside some lanthanides. Zero-point motion, narrowing wide gaps by up to 1 eV, is omitted. Allowing for both, over 39 solids (Riemelmoser et al., 2026, Nat. Commun. 17, 8323) its mean error was 0.1 eV for gaps under 4.5 eV and 0.4 above. HSE06 rivals it only below 2 eV. The DFT code gives the permittivity and the levels, and our own scripts find the band edges among them.", "caveats": ["This hybrid has no fitted number, but its authors chose r²SCAN as its base by agreement with measured band gaps, and this crystal may have been among those compared."]}, "notes": ["The DFT code calculated the crystal as relaxed in r²SCAN, with no atom moved, in the dielectric-dependent hybrid DD-r²SCANH, which here is r²SCAN with 19.6% exact exchange at every range."], "values": {"band_gap_by_DD-r²SCANH_in_eV": 3.74, "excess_of_the_least_direct_gap_over_the_band_gap_by_DD-r²SCANH_in_eV": 0, "electronic_permittivity_by_r²SCAN": 5.09}, "structure": {"cell": {"a": 4.068, "c": 25.936}, "sites": [["Sr", "2a", 0, 0, 0], ["Sr", "4e", 0, 0, 0.1445], ["Cu", "4d", 0, 0.5, 0.25], ["Sc", "4e", 0, 0, 0.4237], ["O", "2b", 0, 0, 0.5], ["O", "8g", 0, 0.5, 0.0864], ["S", "4e", 0, 0, 0.3009]], "relaxed_in": "r²SCAN", "starting_structure": "a measured one from the Crystallography Open Database"}, "notes_on_the_results": {"notes": ["That share is the inverse of the electronic permittivity, which by perturbation theory in r²SCAN is 5.09, the mean of the principal values 4.70, 5.29 and 5.29.", "Band gap in DD-r²SCANH, with spin–orbit coupling: 3.74 eV, direct, at Γ. Without the coupling the band gap is 3.75 eV."]}, "run_times": {"this_calculation": ["r²SCAN DFPT permittivity and Born charges with their ground state (14 atoms, 100 k-points, further k-points of its own for the field's response): 31 s on 16 vCPUs (Intel Xeon).", "r²SCAN-based global hybrid single point with band energies (14 atoms, 49 k-points, bands at 1 k-point): 86 s on 16 vCPUs (Intel Xeon).", "r²SCAN+SOC single point with band energies (14 atoms, 25 k-points, with a search for the band edges over many further k-points): 13 s on 16 vCPUs (AMD EPYC).", "r²SCAN-based global hybrid+SOC single point (14 atoms, 49 k-points): 4.9 min on 16 vCPUs (Intel Xeon).", "Together these used 1.9 vCPU-hours."]}}